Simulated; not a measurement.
{"formula": "Ta3V3Pt2", "space_group": "Pmm2", "property": "orbital make-up of the electronic states", "method": {"name": "r²SCAN, with Löwdin's projections of the states", "program": "our DFT code", "known_error": "In our tests on 61 crystals, our DFT code and VASP agreed within 0.05 eV on a centre and 1 point on a share nine times in ten, but another choice of orbitals often changes a share by 10 to 60% of itself, and typically moves a centre by 0.1 eV, or by 0.3 for an early metal's d and 0.7 for a metal's p."}, "notes": ["Our DFT code projects the states on free atoms' orbitals, made orthogonal by Löwdin's method, and our own script averages over energy, so counts and shares are approximate.", "A shell's centre is the mean energy of the middle 80% of its filled states, over all its element's atoms, and its marks are the means around their 10% and 90% points. Its count includes its share of the bonds, so a formally empty shell has one too.", "Energies are from the Fermi level, and states are counted down to −12 eV, or −17 for Ta 5d and V 3d. A shell may have gaps between its marks, so its centre is a mean and needn't be a level. Weight in a distant band can pull a mark far out, and the centre too.", "Densities of states are of both spins, and are converged to about 5%, except beside narrow peaks and in dips. Those at the Fermi level are averaged over about 0.1 eV, so beside a steep edge they take in its tail.", "The rest of the states lies in shells that aren't named, such as most elements' outer s, or in no orbital, as between the atoms. Most metals' empty p shells aren't projected on, so their neighbours' counts and shares take in part of that weight.", "These states are calculated without spin–orbit coupling, which would split Pt 5d and Ta 5d.", "The remaining notes are on the crystal's structure and ground state.", "r²SCAN can give a metal moments that are too large, or that the real one lacks, and can choose the wrong order."], "caution": "The crystal's structure or ground state is in some doubt; see the notes after the results.", "values": {"filled_shells": {"Ta 5d": {"electrons_per_atom": 4.1, "centre_eV": -2.65, "lower_mark_eV": -5.5, "upper_mark_eV": -0.8}, "V 3d": {"electrons_per_atom": 3.9, "centre_eV": -1.62, "lower_mark_eV": -4.4, "upper_mark_eV": -0.4}, "Pt 5d": {"electrons_per_atom": 8.7, "centre_eV": -4.62, "lower_mark_eV": -5.6, "upper_mark_eV": -2.5}}, "states_at_the_fermi_level_per_eV_per_atom": 0.68, "mean_states_per_eV_per_atom_in_ranges_from_the_fermi_level": {"−1.5 to 0 eV": 0.97, "−0.3 to 0 eV": 0.61, "0 to 0.3 eV": 0.82, "0 to 1.5 eV": 0.89}, "shares_at_the_fermi_level_percent": {"V 3d": 55, "Ta 5d": 26, "Pt 5d": 9, "the rest": 10}, "states_at_the_fermi_level_per_eV_per_atom_of_its_element": {"Ta 5d": 0.46, "V 3d": 0.99, "Pt 5d": 0.25}}, "structure": {"cell": {"a": 4.968, "b": 5.086, "c": 4.986}, "sites": [["Ta", "1a", 0, 0, 0], ["Ta", "2h", 0.5, 0.2497, 0.263], ["V", "1a", 0, 0, 0.4976], ["V", "2f", 0.2503, 0.5, 0.7503], ["Pt", "1b", 0, 0.5, 0.2533], ["Pt", "1c", 0.5, 0, 0.7575]], "relaxed_in": "r²SCAN", "starting_structure": "a calculated one from the Open Quantum Materials Database"}, "ground_state": {"method": "r²SCAN", "program": "our DFT code", "energy_above_hull_meV_per_atom": 20, "magnetic_order": "ferrimagnetic", "kind_of_order_is_decided_in_this_method": false}, "notes_on_the_results": {"notes": ["Within 1.5 eV of the Fermi level the density of states, per eV and atom and averaged over about 0.1 eV, is highest (1.50) at the lower end of that range. Within 1.5 eV of the Fermi level it is lowest (0.60) at +1.30 eV.", "The remaining notes are on the crystal's structure and ground state.", "The magnetic order is undecided, since most of the net moment is that of V spins, alone or in chains or layers, on which the other spins' couplings largely cancel, and no order was obtained that differs only in that these alternate."]}, "run_times": {"this_property": ["Our DFT code, r²SCAN single point with density of states (8 atoms, 7×7×7 k-mesh, 13×13×13 k-mesh for the density of states, spin-polarised): 2.5 min on 16 vCPUs (Intel Xeon)."]}}